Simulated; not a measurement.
{"material": "amorphous Si₉₁Zr₉ oxide", "nominal_atomic_percent": {"O": 66.67, "Si": 30.33, "Zr": 3.0}, "how_its_cells_were_made": "The learned potential PET-MAD-S 1.6 cooled 6 melts of about 99 atoms (starting temperature 4200 to 4500 K) at 92 to 99 K/ps, with its pressure corrected to DFT's, to 45% of their starting temperature, and then to 300 K in a few ps. VASP, in r²SCAN+rVV10 without spin, then relaxed each glass's atoms and volume at 0 K. Springs kept the hot anions from pairing. So fast a quench leaves more disorder than a real glass has, and the composition may really crystallise or unmix.", "cell": "Number 3 of 6. One cell's values scatter about the glass's.", "atoms_in_the_cell": {"O": 66, "Si": 30, "Zr": 3}, "structure": {"method": "A learned potential's quench, last relaxed in r²SCAN+rVV10 by our DFT code.", "cubic_cell_side_angstrom": 11.22, "positions_angstrom": {"O": [[1.39, 1.55, 6.23], [6.14, 8.73, 0.53], [0.95, 6.35, 1.25], [10.98, 11.03, 0.72], [10.16, 4.7, 5.57], [2.73, 7.21, 2.77], [10.12, 4.8, 1.06], [2.21, 5.15, 8.26], [8.57, 8.75, 9.89], [1.16, 9.54, 10.39], [5.89, 5.95, 4.9], [1.46, 4.39, 5.38], [4.3, 6.71, 9.33], [9.9, 2.18, 4.55], [6.61, 3.32, 7.66], [2.23, 4.66, 2.86], [0.43, 6.76, 6.47], [4.08, 2.48, 7.85], [6.07, 7.29, 2.64], [2.98, 4.92, 10.76], [7.47, 8.01, 4.83], [9.17, 9.15, 1.22], [5.18, 4.28, 9.56], [3.61, 8.62, 0.58], [4.03, 4.0, 4.72], [8.5, 0.11, 11.22], [9.04, 2.69, 6.97], [7.85, 3.72, 4.85], [8.4, 3.36, 2.26], [2.83, 11.12, 4.75], [2.26, 2.3, 3.89], [5.42, 10.78, 4.87], [4.99, 9.22, 9.5], [6.81, 1.32, 3.66], [2.29, 8.34, 8.33], [4.32, 0.61, 2.63], [0.42, 5.1, 10.18], [0.43, 0.49, 3.85], [7.85, 6.91, 0.6], [4.74, 11.0, 0.2], [4.71, 4.99, 7.05], [6.99, 1.09, 6.43], [1.63, 2.89, 9.41], [8.02, 5.83, 3.4], [3.29, 6.39, 5.46], [10.25, 7.15, 10.99], [6.8, 7.31, 8.76], [3.93, 9.38, 3.11], [6.83, 2.03, 0.28], [6.08, 4.04, 2.81], [9.32, 2.6, 11.07], [9.41, 7.22, 7.89], [9.33, 0.29, 2.59], [8.07, 10.52, 4.97], [10.79, 2.41, 2.1], [0.42, 6.26, 3.88], [4.22, 2.3, 0.92], [9.88, 8.63, 5.71], [2.27, 0.36, 0.66], [7.9, 1.49, 9.03], [4.73, 7.89, 7.17], [11.22, 9.14, 7.91], [1.94, 11.02, 8.46], [1.52, 9.38, 1.83], [7.85, 9.19, 7.26], [5.34, 6.07, 0.39]], "Si": [[1.68, 1.04, 4.72], [9.69, 3.28, 1.27], [3.76, 0.79, 1.03], [9.28, 3.33, 5.5], [8.11, 1.58, 10.65], [4.46, 5.46, 10.39], [2.94, 8.63, 2.08], [5.11, 3.73, 8.04], [5.29, 7.87, 8.64], [7.63, 2.09, 7.54], [1.82, 4.48, 9.66], [1.35, 9.54, 8.77], [0.3, 5.53, 5.33], [10.39, 1.33, 3.26], [9.46, 10.74, 1.15], [6.84, 0.38, 4.96], [1.19, 10.35, 0.56], [4.15, 10.76, 3.89], [6.32, 7.2, 1.05], [6.86, 6.83, 3.96], [4.85, 9.42, 11.1], [8.93, 8.02, 0.08], [7.59, 4.27, 3.35], [1.56, 6.12, 2.7], [4.53, 5.36, 5.45], [11.04, 5.84, 0.24], [2.49, 3.85, 4.22], [8.18, 8.12, 8.46], [10.59, 7.94, 7.0], [8.31, 9.1, 5.68]], "Zr": [[3.0, 6.78, 7.41], [5.95, 2.24, 2.04], [2.27, 1.68, 8.0]]}}, "density": {"method": "The volume that VASP's r²SCAN+rVV10 gave after the learned potential's quench.", "known_error": "It was 4% from the measured density (root mean square) in 45 oxide glasses and dense films.", "g_per_cm3": 2.55}, "thermal_conductivity": {"method": "Calculated by the harmonic theory of Allen and Feldman, in r²SCAN+rVV10 without spin, by our plane-wave PAW DFT code. That relaxed the cell's atoms again at its volume, to 0.003 eV/Å, and found its force constants by perturbation theory, at 500 eV and Γ. They were interpolated to 4×4×4 wavevectors, with the long-ranged forces of the Born charges. A mode's diffusivity sums its couplings to the others by the heat flux, and we gave that sum's delta function a Gaussian's standard deviation of 1.5 meV, which is four spacings of the lower half of the modes. The modes have Bose–Einstein statistics, and the structure is frozen at every temperature. Anharmonicity, the long free paths of sound waves, any electrons' heat and a film's interfaces are left out.", "known_error": "It usually reads low, and it failed its check on films. For about 55 bulk oxide glasses at room temperature, it gave a median 0.8 of the measured value, and 0.65 to 1.1 for eight in ten. About a quarter of those were measured as diffusivities, which we multiplied by our own heat capacities. For 19 oxide and nitride films the median was 0.8 too, but that range was 0.5 to 1.6, and it predicted the changes between one laboratory's films no better than assuming none. In–Zn and In–Ga–Zn oxides read 0.45 to 0.75, and no oxide of Hf or Zr could be checked. Other temperatures are nearly unchecked, and the cold values can be much lower still, as Si₃N₄'s was at 100 K.", "at_300_k_w_per_m_k": 0.882, "along_x_y_and_z_at_300_k_w_per_m_k": [0.856, 0.846, 0.943], "by_temperature_w_per_m_k": {"100 K": 0.446, "150 K": 0.615, "200 K": 0.732, "250 K": 0.817, "300 K": 0.882, "400 K": 0.973, "500 K": 1.03, "600 K": 1.07}}, "dielectric_response": {"method": "Perturbation theory in r²SCAN+rVV10 by our DFT code, on a shifted 2×2×2 mesh, with the ions' part from the harmonic modes at Γ. One soft mode can dominate that part in a cell.", "known_error": "These weren't themselves checked against measurements. In 356 oxide cells both constants were a median 2% above those of a method in VASP, whose static constant erred by about 25% against measured oxides. That one was 1.6 to 1.8 times too high for five of nine films with much La or Zr, and only 0.4 to 0.6 of the four highest measured constants, those of Nb₂O₅, SrTa₂O₆, LaLuO₃ and a bismuth borate.", "electronic_dielectric_constant": 2.35, "static_dielectric_constant": 4.45, "mean_born_charges_e": {"O": -1.67, "Si": 3.27, "Zr": 4.12}}, "run_times": ["r²SCAN+rVV10 relaxation, perturbation theory with a field and Allen–Feldman sums in our DFT code (99 atoms): 485 s on 16 vCPUs (AMD EPYC)."]}